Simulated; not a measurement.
{"series": "Loss of OH from Si(OH)ₙ as a radical, in the gas", "what_changes": "the number of ligands, n", "about": "These values are gathered from the members' own records, and the series may have further members that aren't given here. A pair of members is compared in the methods that have both. The methods disagree on it if two put it in opposite orders, each by more than any stated margin, and it's otherwise too close to tell if one is within that margin. Signs are counted likewise. A percentage is null where the mean size is within the margin. Agreement between methods doesn't show that they're right.", "quantities": [{"quantity": "the reaction's enthalpy at 298 K, in kJ/mol", "methods_and_checks": ["Single points, in Gaussian bases, on PBE0-D3(BJ) structures, with shared vibrational and spin–orbit terms. CCSD(T) is in a triple-zeta basis, with MP2's correction to quadruple zeta. A member may never have been made. The check that follows covers only the members that are marked as within it. On 36 measured main-group bond enthalpies (nearly all to H, halogens or alkyls, and none of them to Ga or In), ωB97M-V is off by a mean of 10 kJ/mol (3.1%), and passes the marks that were set beforehand."], "members": [{"member": "Si(OH)4", "ωB97M-V": 577.0, "PBE0-D3(BJ)": 549.4, "r²SCAN-D4": 547.7, "ωB97M(2)": 575.4, "CCSD(T)": 576.9}, {"member": "Si(OH)3", "ωB97M-V": 314.1, "PBE0-D3(BJ)": 335.6, "r²SCAN-D4": 351.0, "ωB97M(2)": 322.1, "CCSD(T)": 328.1}, {"member": "Si(OH)2", "ωB97M-V": 530.0, "PBE0-D3(BJ)": 507.0, "r²SCAN-D4": 510.4, "ωB97M(2)": 529.7, "CCSD(T)": 523.0}, {"member": "Si(OH)", "ωB97M-V": 496.9, "PBE0-D3(BJ)": 483.2, "r²SCAN-D4": 485.4, "ωB97M(2)": 491.2, "CCSD(T)": 484.5}], "agreement": {"margin": 4.0, "all methods": {"on_each_member's_sign": {"agree": 4, "disagree": 0}, "on_each_pair's_order": {"agree": 6, "disagree": 0}}, "PBE0-D3(BJ) against ωB97M-V": {"on_each_member's_sign": {"agree": 4, "disagree": 0}, "on_each_pair's_order": {"agree": 6, "disagree": 0}, "mean_difference": -10.7, "mean_absolute_difference_as_percent_of_the_mean_size": 4.5, "mean_absolute_difference_in_changes_between_members_as_percent_of_their_mean_size": 19.1}, "r²SCAN-D4 against ωB97M-V": {"on_each_member's_sign": {"agree": 4, "disagree": 0}, "on_each_pair's_order": {"agree": 6, "disagree": 0}, "mean_difference": -5.88, "mean_absolute_difference_as_percent_of_the_mean_size": 5.1, "mean_absolute_difference_in_changes_between_members_as_percent_of_their_mean_size": 25.2}, "ωB97M(2) against ωB97M-V": {"on_each_member's_sign": {"agree": 4, "disagree": 0}, "on_each_pair's_order": {"agree": 6, "disagree": 0}, "mean_difference": 0.1, "mean_absolute_difference_as_percent_of_the_mean_size": 0.8, "mean_absolute_difference_in_changes_between_members_as_percent_of_their_mean_size": 5.2}, "CCSD(T) against ωB97M-V": {"on_each_member's_sign": {"agree": 4, "disagree": 0}, "on_each_pair's_order": {"agree": 6, "disagree": 0}, "mean_difference": -1.38, "mean_absolute_difference_as_percent_of_the_mean_size": 1.7, "mean_absolute_difference_in_changes_between_members_as_percent_of_their_mean_size": 10.5}}}, {"quantity": "the length of the bond that breaks, in Å", "methods_and_checks": ["Relaxed in PBE0-D3(BJ), in the DFT code. On 33 measured gas-phase bond lengths, PBE0-D3(BJ) is off by a mean of 0.009 Å (0.5%), and passes the marks that were set beforehand."], "members": [{"member": "Si(OH)4", "PBE0-D3(BJ)": 1.631}, {"member": "Si(OH)3", "PBE0-D3(BJ)": 1.64}, {"member": "Si(OH)2", "PBE0-D3(BJ)": 1.663}, {"member": "Si(OH)", "PBE0-D3(BJ)": 1.65}]}]}